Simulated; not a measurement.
{"formula": "Na2AgCeCl8", "space_group": "P-1", "property": "band gap", "method": {"name": "HSE06, without phonons or spin–orbit coupling", "program": "dft", "known_error": "We have no test on such magnets, and in our tests on 44 magnetic insulators of 3d metals HSE06 missed the measured gap by 0.7 eV on average."}, "notes": ["Whether the gap is direct is judged in the zone of the magnetic cell, which is twice as large as the crystal's primitive cell and folds its bands.", "The remaining notes are on the crystal's structure and ground state.", "r²SCAN+rVV10 can choose the wrong magnetic order, or give one to a crystal that really has none."], "values": {"band_gap_eV": 1.6, "gap_type": "indirect", "least_direct_gap_eV": 1.64, "sizes_of_the_largest_moments_within_atomic_spheres_μB": {"Ag": 0.42, "Cl": 0.12}}, "structure": {"cell": {"a": 6.163, "b": 6.36, "c": 8.075, "alpha": 86.91, "beta": 86.43, "gamma": 85.83}, "sites": [["Na", "2i", 0.4889, 0.4851, 0.7643], ["Ag", "1a", 0, 0, 0], ["Ce", "1b", 0, 0, 0.5], ["Cl", "2i", 0.2195, 0.1407, 0.7481], ["Cl", "2i", 0.2592, 0.1609, 0.2697], ["Cl", "2i", 0.2355, 0.6792, 0.0058], ["Cl", "2i", 0.2507, 0.6521, 0.5046]], "relaxed_in": "r²SCAN+rVV10", "starting_structure": "a calculated one from the Alexandria database"}, "ground_state": {"method": "r²SCAN+rVV10", "program": "dft", "energy_above_hull_meV_per_atom": 42, "band_gap_eV": 0.63, "magnetic_order": "antiferromagnetic"}, "run_times": {"this_property": ["HSE06 single point with band energies (24 atoms, 12 k-points, bands at 6 k-points, spin-polarised): 11 min on 32 vCPUs (Intel Xeon)."]}}